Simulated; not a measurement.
{"formula": "Y", "space_group": "P6_3/mmc", "property": "relaxed structure and ground state", "method": {"name": "HSEsol", "program": "dft", "in_general": "The crystal is relaxed with density functional theory in a plane-wave PAW code, using HSEsol, a hybrid of PBEsol with a quarter of exact exchange at short range, with spin. DFT starts from a learned potential's guess (PET-MAD or PET-OMat) where that lies near the starting structure, and from the starting structure too where the guess goes far. A few collinear magnetic orders are tried wherever a moment survives, and the relaxation keeps the starting symmetry unless such an order lowers it. All this is at 0 K, for perfectly ordered crystals, without zero-point energy, spin–orbit coupling, a Hubbard U or long-range dispersion forces. Here r²SCAN relaxes each crystal first and searches its magnetic orders. HSEsol then relaxes it again on a coarser k-mesh, and its energy is corrected to the usual mesh by the change that r²SCAN shows between the two. In HSE06, where we tested it, that leaves an error of about 2 meV per atom in an insulator, and up to 20 in a metal. Where both functionals give a crystal no moments and a gap of over 0.15 eV, and r²SCAN shows that the coarser mesh displaces its structure, that is corrected in the same way.", "caveats": ["In a magnetic alloy or element, HSEsol has several states of the d orbitals, and one of lower symmetry may lie below this one. In our tests in HSE06 one did in four of eight such metals, by 0.04 to 0.21 eV per atom. Opposed spins can themselves lower the symmetry and reach such a state, so the difference between the two orders may be off by as much.", "HSEsol keeps HSE06's screening length, which HSE06's authors chose partly by its agreement with 13 solids' measured band gaps."]}, "notes": ["In a magnetic alloy or element, HSEsol has several states of the d orbitals, and one of lower symmetry may lie below this one. In our tests in HSE06 one did in four of eight such metals, by 0.04 to 0.21 eV per atom. Opposed spins can themselves lower the symmetry and reach such a state, so the difference between the two orders may be off by as much.", "HSEsol began from r²SCAN's result, and ran on a coarser k-mesh. Its energy is corrected to the usual mesh by the change that r²SCAN shows between the two, which in a metal leaves it uncertain by 5 to 20 meV per atom."], "structure": {"cell": {"a": 3.612, "c": 5.814}, "sites": [["Y", "2c", "1/3", "2/3", 0.25]], "relaxed_in": "HSEsol", "starting_structure": "a measured one from the Crystallography Open Database", "before_relaxation": {"space_group": "P6_3/mmc", "cell": {"a": 3.651, "c": 5.747}, "sites": [["Y", "2c", "1/3", "2/3", 0.25]]}}, "values": {"volume_Å3_per_atom": 32.84, "density_g_per_cm3": 4.49, "formation_energy_eV_per_atom": 0.0, "band_gap_eV": 0.0, "magnetic_order": "ferromagnetic", "net_spin_moment_μB_per_formula_unit": 0.69, "largest_atomic_spin_moment_μB": 0.4}, "measured": ["Measured at an unlisted temperature: a = 3.647 Å and c = 5.731 Å (Spedding et al., Acta Crystallographica, 1956; COD 9010984). The relaxed volume is 0.5% smaller.", "The calculation began from the structure of COD 1539818 (Journal of Nuclear Materials 2, 209, 1960)."], "notes_on_the_results": {"notes": ["Relaxed Y: space group P6_3/mmc, 2 atoms in the primitive cell, 32.84 Å³ per atom, 4.49 g/cm³", "Neighbours: Y has 12 Y (6 at 3.58 and 6 at 3.61 Å) [anticuboctahedron].", "Formation energy: 0.000 eV per atom, from hcp Y (space group P6_3/mmc, ferromagnetic in the lowest state that our search found in HSEsol, unlike the real metal).", "Magnetism: ferromagnetic, with a net moment of 0.69 μB per formula unit (μ₀M = 0.244 T). The moments within atomic spheres, whose radii are about 0.4 of each atom's shortest bond and so grow with it, are Y 0.40 μB. r²SCAN searched the magnetic orders from eight collinear starts, and its best with opposed spins was then relaxed in HSEsol too. In HSEsol that lies 14.8 meV per Y above parallel spins, give or take 20 on these k-meshes, which is too little to rank them. In r²SCAN itself, the best order with opposed spins lies 6.0 meV per Y above parallel spins.", "r²SCAN had relaxed the crystal to 33.74 Å³ per atom.", "Band gap (HSEsol): none, so it is a metal."]}, "run_times": {"this_calculation": ["r²SCAN single point, 11 runs: from 2 s (2 atoms, 1,008 k-points, light settings) to 84 s (4 atoms, 504 k-points, spin-polarised, light settings) on 4 vCPUs, summing to 4.2 min.", "r²SCAN single point, 3 runs (spin-polarised): from 14 s (4 atoms, 1,800 k-points) to 22 s (4 atoms, 576 k-points, light settings) on 16 vCPUs (AMD EPYC), summing to 52 s.", "r²SCAN relaxation (2 atoms, 1,764 k-points, spin-polarised, 4 steps): 30 s on 4 vCPUs (AMD EPYC).", "r²SCAN relaxation, 2 runs (spin-polarised): 16 s (2 atoms, 3,888 k-points, 3 steps) and 45 s (4 atoms, 1,944 k-points, 4 steps) on 16 vCPUs (Intel Xeon).", "HSEsol single point, 2 runs (spin-polarised): 95 s (2 atoms, 968 k-points) and 4.2 min (4 atoms, 484 k-points) on 16 vCPUs (AMD EPYC).", "HSEsol relaxation, 2 runs (spin-polarised, 4 steps): 4.4 min (2 atoms, 968 k-points) and 8.2 min (4 atoms, 484 k-points) on 16 vCPUs (AMD EPYC).", "Together these used 5.7 vCPU-hours."]}}